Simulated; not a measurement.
{"formula": "Ba3In2O6", "space_group": "I4/mmm", "property": "vacancy", "of": {"defect": "O vacancy", "site": ["O", "8g", 0, 0.5, 0.084], "charge": 0}, "method": {"name": "r²SCAN supercell, relaxed in a fixed cell", "program": "dft", "known_error": "In 25 pure metals the vacancy's energy was 0.3 eV from the measured one on average and up to 1.1 eV off, and O's in twelve oxides 0.8 eV and up to 1.9; no alloy or metallic compound was checked, and of magnetic compounds only two oxides, whose O vacancies were 0.3 and 0.9 eV too high."}, "notes": ["It is in a supercell of 99 atoms that repeats every 12.6 Å.", "In the compound the chemical potential of O is at most its element's, and wherever it is lower, the vacancy costs less by as much.", "Only the neutral defect was calculated, though in a crystal with a gap a charged one may cost less.", "An element's sites are numbered in the order in which the structure lists them.", "The remaining notes are on the crystal's structure and ground state.", "The gap of an oxide of Zn, Cd, In or tetravalent Sn in r²SCAN is often half the real one."], "values": {"formation_energy_with_its_atom_put_in_its_element_eV": 3.78, "the_same_with_no_atom_moved_eV": 4.02, "element_as": "O₂ molecules", "change_of_net_moment_muB": 0.0}, "structure": {"cell": {"a": 4.203, "c": 21.652}, "sites": [["Ba", "2a", 0, 0, 0], ["Ba", "4e", 0, 0, 0.1831], ["In", "4e", 0, 0, 0.3977], ["O", "4e", 0, 0, 0.3016], ["O", "8g", 0, 0.5, 0.084]], "relaxed_in": "r²SCAN", "starting_structure": "a measured one from the Crystallography Open Database"}, "ground_state": {"method": "r²SCAN", "program": "dft", "energy_above_hull_meV_per_atom": 0, "magnetic_order": "none"}, "notes_on_the_results": {"notes": ["Of the sites that DFT relaxed, the cheapest is O2.", "Relaxing moves the nearest atoms: 2 In by 0.06 Å inwards on average.", "The crystal's gap in r²SCAN is 1.36 eV, and the vacancy leaves 2.0 electrons in levels about 0.2 eV under the conduction band. In so small a cell, the vacancy's energy can lie 0.5 eV from a lone one's.", "A learned potential (PET-OMat) gave DFT its first guesses, and found no other low minimum by pushing the atoms around this vacancy. Also relaxed: O1, 0.36 eV higher (its largest move is In's 0.41 Å and its highest filled level lies about 0.8 eV above the valence band)."]}, "run_times": {"this_property": ["The learned potential PET-OMat, relaxations of a supercell with a vacancy (98 atoms, 2 defect positions): 51 s on 16 vCPUs (AMD EPYC).", "r²SCAN relaxation in a fixed cell, 4 runs (9 k-points): from 7.3 min (99 atoms, 4 steps) to 8.4 min (98 atoms, 9 steps) on 16 vCPUs (AMD EPYC), summing to 32 min.", "r²SCAN single point, 9 runs (98 atoms): from 44 s (9 k-points) to 5.0 min (9 k-points, spin-polarised) on 16 vCPUs, summing to 24 min.", "r²SCAN single point, 2 runs (11 atoms): 7 s (81 k-points) and 9 s (144 k-points) on 4 vCPUs (Intel Xeon).", "Together these used 15 vCPU-hours.", "Its runs, timed or not, include those on the perfect crystal, but not any shared ones behind its element's energy."]}}